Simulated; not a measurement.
{"formula": "V3Cr8Al", "space_group": "P3m1", "property": "electric field gradients and quadrupole couplings", "method": {"name": "r²SCAN", "program": "dft", "known_error": "In our tests on 74 crystals, 83 quadrupole couplings of various elements lay typically 10% from the measured ones, and within 25% four times in five, though small ones can be far off."}, "notes": ["The gradients are for atoms at rest. Vzz is the tensor's principal value of largest size. A coupling is the size of eQVzz/h, for the isotope's tabulated quadrupole moment Q (Stone, IAEA, INDC(NDS)-0833, 2021). A site's number counts its element's sites in the structure's order.", "The remaining notes are on the crystal's structure and ground state.", "r²SCAN puts the magnetic metals Cr, Fe and Co too low in energy beside many of their compounds, so one that has been made can seem unstable, most of all where that element is among its competing phases."], "values": {"sites": {"V1": {"Vzz_1e21_V_per_m2": -0.36, "asymmetry": 0.0, "isotope": "51V", "quadrupole_coupling_size_MHz": 0.456, "highest_NQR_line_MHz": 0.098}, "V2": {"Vzz_1e21_V_per_m2": 0.34, "asymmetry": 0.0, "isotope": "51V", "quadrupole_coupling_size_MHz": 0.424, "highest_NQR_line_MHz": 0.091}, "V3": {"Vzz_1e21_V_per_m2": 1.79, "asymmetry": 0.0, "isotope": "51V", "quadrupole_coupling_size_MHz": 2.25, "highest_NQR_line_MHz": 0.481}, "Cr1": {"Vzz_1e21_V_per_m2": -4.2, "asymmetry": 0.0, "isotope": "53Cr", "quadrupole_coupling_size_MHz": 15.2, "highest_NQR_line_MHz": 7.61}, "Cr2": {"Vzz_1e21_V_per_m2": -4.96, "asymmetry": 0.0, "isotope": "53Cr", "quadrupole_coupling_size_MHz": 18.0, "highest_NQR_line_MHz": 9.0}, "Cr3": {"Vzz_1e21_V_per_m2": -1.84, "asymmetry": 0.04, "isotope": "53Cr", "quadrupole_coupling_size_MHz": 6.68, "highest_NQR_line_MHz": 3.34}, "Cr4": {"Vzz_1e21_V_per_m2": 2.7, "asymmetry": 0.49, "isotope": "53Cr", "quadrupole_coupling_size_MHz": 9.8, "highest_NQR_line_MHz": 5.09}, "Al": {"Vzz_1e21_V_per_m2": 0.17, "asymmetry": 0.0, "Vzz_axis": "along c (towards a neighbouring V)", "isotope": "27Al", "quadrupole_coupling_size_MHz": 0.605, "highest_NQR_line_MHz": 0.181}}}, "structure": {"cell": {"a": 4.713, "c": 7.728}, "sites": [["V", "1a", 0, 0, 0], ["V", "1a", 0, 0, 0.3826], ["V", "1b", "1/3", "2/3", 0.5018], ["Cr", "1c", "2/3", "1/3", 0.4413], ["Cr", "1c", "2/3", "1/3", 0.944], ["Cr", "3d", 0.4951, 0.5049, 0.1929], ["Cr", "3d", 0.8368, 0.1632, 0.6905], ["Al", "1b", "1/3", "2/3", 0.8775]], "relaxed_in": "r²SCAN", "starting_structure": "a guess, made by putting other elements into a known structure and scaling its cell"}, "ground_state": {"method": "r²SCAN", "program": "dft", "energy_above_hull_meV_per_atom": 290, "magnetic_order": "none"}, "notes_on_the_results": {"notes": ["By Löwdin's projections, Al's p orbital along the axis of Vzz holds 0.86 electrons, and the two across it 0.86 each on average. These counts move charge from anions to cations, so they compare only between sites with like neighbours, and to about 0.03 electron. In our tests an imbalance of under 0.2 electron followed the gradient poorly.", "At V1, V2, V3, Cr1, Cr2, Cr3 and Cr4, a coarser mesh of k-points may change the gradient by up to a quarter, or by 0.04 × 10²¹ V/m² where it is small."]}, "run_times": {"this_property": ["r²SCAN single point with electric field gradients (12 atoms, 1,728 k-points): 32 s on 16 vCPUs (AMD EPYC).", "r²SCAN single point with electric field gradients (12 atoms, 756 k-points): 55 s on 4 vCPUs (AMD EPYC).", "r²SCAN single point (12 atoms, 756 k-points): 71 s on 4 vCPUs (AMD EPYC).", "Together these used 17 vCPU-minutes."]}}